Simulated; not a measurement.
{"formula": "Tl2CuF4", "space_group": "I4/mmm", "property": "band gap", "method": {"name": "HSE06, without phonons or spin–orbit coupling, but for the values that name the coupling", "program": "dft", "known_error": "In our tests on 44 magnetic insulators of 3d metals, HSE06 missed the measured gap, mostly an edge of absorption, by 0.7 eV on average, and was usually too wide."}, "notes": ["Whether the gap is direct is judged in the zone of the magnetic cell, which is twice as large as the crystal's primitive cell and folds its bands.", "Excitations within a partly filled d shell can absorb light far below this gap.", "That is with the moments along c, and is only an estimate, since a magnet's band edges may be other states in the two methods.", "The remaining notes are on the crystal's structure and ground state.", "r²SCAN can choose the wrong magnetic order, or give one to a crystal that really has none."], "caution": "The crystal's structure or ground state is in some doubt; see the notes after the results.", "values": {"band_gap_eV": 3.57, "gap_type": "indirect", "least_direct_gap_eV": 4.13, "band_gap_with_spin_orbit_eV": 3.56, "sizes_of_the_largest_moments_within_atomic_spheres_μB": {"Cu": 0.81}}, "structure": {"cell": {"a": 4.187, "c": 13.504}, "sites": [["Tl", "4e", 0, 0, 0.3569], ["Cu", "2a", 0, 0, 0], ["F", "4c", 0, 0.5, 0], ["F", "4e", 0, 0, 0.1394]], "relaxed_in": "r²SCAN", "starting_structure": "a calculated one from the Materials Project"}, "ground_state": {"method": "r²SCAN", "program": "dft", "energy_above_hull_meV_per_atom": 13, "band_gap_eV": 0.59, "band_gap_with_spin_orbit_eV": 0.58, "magnetic_order": "antiferromagnetic"}, "notes_on_the_results": {"notes": ["The gap with spin–orbit coupling is HSE06's, less the 0.01 eV that the coupling takes from the gap in r²SCAN on this structure.", "The remaining notes are on the crystal's structure and ground state.", "The crystal lies 13 meV per atom above another structure of this formula, one from our own calculations in space group Cmce.", "In its magnetic order, a distortion strains the crystal by up to 1.8%, which is averaged out in the structure that is given."]}, "run_times": {"this_property": ["HSE06 single point with band energies (14 atoms, 36 k-points, bands at 4 k-points, spin-polarised): 28 s on 16 vCPUs (Intel Xeon)."]}}